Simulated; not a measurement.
{"formula": "Y2IrPtAl4", "space_group": "Amm2", "property": "relaxed structure and formation energy", "method": {"name": "r²SCAN", "program": "dft", "known_error": "On alloys and other crystals with few anions or none in our tests, it missed measured formation enthalpies by 0.05 eV per atom and volumes by 1.5% on average. Its competing phases and elements may have used any of our builds. Put on one zero, their energies agreed within 0.13 meV per atom in nine of ten, but about one magnetic run in fifty ended in another state."}, "notes": ["A learned potential took the relaxation's first steps, and DFT finished it. No distortion of lower symmetry was looked for, except any that an order of spins or orbitals brings, so the crystal may be unstable against one.", "The values with spin–orbit coupling rest on a further run, with no atom moved. All the others leave it out.", "The hull is built from a list of measured and predicted phases of these elements, in the same method. Most of those were relaxed by a learned potential and then loosely by DFT, which in a few left the potential's cell as it was.", "In our tests the cohesive energies of 22 transition metals missed by 0.4 eV per atom on average, and a compound carries its elements' errors in proportion.", "The states at the Fermi level are averaged over about 0.1 eV.", "A label such as Y1 counts that element's sites, in the structure's order.", "The formation energy is relative to hcp Y (ferromagnetic in r²SCAN, unlike the real metal; the moments lower that metal by about 40 meV per Y atom), fcc Ir, fcc Pt and fcc Al.", "Our list of phases has no other structure of this formula, so none was compared."], "structure": {"cell": {"a": 7.044, "b": 4.185, "c": 10.356}, "sites": [["Y", "2a", 0, 0, 0], ["Y", "2b", 0.5, 0, 0.1308], ["Ir", "2a", 0, 0, 0.2784], ["Pt", "2b", 0.5, 0, 0.8505], ["Al", "4c", 0.1932, 0, 0.7201], ["Al", "4c", 0.3033, 0, 0.4102]], "relaxed_in": "r²SCAN", "before_relaxation": {"source": "a calculated one from the Open Quantum Materials Database", "space_group": "Amm2", "cell": {"a": 7.081, "b": 4.204, "c": 10.335}, "sites": [["Y", "2a", 0, 0, 0], ["Y", "2b", 0.5, 0, 0.133], ["Ir", "2a", 0, 0, 0.2808], ["Pt", "2b", 0.5, 0, 0.8509], ["Al", "4c", 0.1939, 0, 0.7174], ["Al", "4c", 0.303, 0, 0.4157]]}}, "values": {"formation_energy_eV_per_atom": -1.004, "energy_above_hull_meV_per_atom": 29, "cohesive_energy_eV_per_atom": 5.43, "band_gap_eV": 0.0, "states_at_fermi_level_per_eV_per_atom": 0.54, "unenhanced_sommerfeld_coefficient_mJ_per_K2_per_mol_of_atoms": 1.27, "density_g_per_cm3": 7.32, "volume_Å3_per_atom": 19.08, "magnetic_order": "none", "formation_energy_with_spin_orbit_eV_per_atom": -1.002, "band_gap_with_spin_orbit_eV": 0.0, "states_at_fermi_level_with_spin_orbit_per_eV_per_atom": 0.52, "dimensions_of_bonding": 3, "is_polar": true, "nearest_neighbours_Å": {"Ir–Al": 2.54, "Pt–Al": 2.55, "Y–Ir": 2.88, "Y–Pt": 2.9}, "neighbours": {"Y1": "3 Ir (1 at 2.88 and 2 at 3.11 Å) and 10 Al (4 at 3.13, 2 at 3.20 and 4 at 3.38 Å)", "Y2": "3 Pt (1 at 2.90 and 2 at 3.09 Å) and 10 Al (4 at 3.15, 2 at 3.21 and 4 at 3.39 Å)", "Ir": "6 Al (2 at 2.54 and 4 at 2.57 Å) and 3 Y (1 at 2.88 and 2 at 3.11 Å)", "Pt": "6 Al (2 at 2.55 and 4 at 2.58 Å) and 3 Y (1 at 2.90 and 2 at 3.09 Å)", "Al1": "1 Pt at 2.55 Å, 2 Ir at 2.57 Å, 4 Al (1 at 2.72, 2 at 2.98 and 1 at 3.30 Å) and 5 Y (2 at 3.15, 1 at 3.20 and 2 at 3.38 Å)", "Al2": "1 Ir at 2.54 Å, 2 Pt at 2.58 Å, 4 Al (1 at 2.77, 2 at 2.98 and 1 at 3.30 Å) and 5 Y (2 at 3.13, 1 at 3.21 and 2 at 3.39 Å)"}, "shortest_distances_of_other_pairs_Å": {"Y–Y": 3.77}, "lowest_mixture_of_other_formulas": [{"formula": "Y2Ir3Al9", "space_group": "Cmcm", "share_of_atoms": 0.438, "formation_energy_eV_per_atom": -0.941, "structure_is_from": "the Materials Project"}, {"formula": "YPtAl", "space_group": "Pnma", "share_of_atoms": 0.375, "formation_energy_eV_per_atom": -1.241, "structure_is_from": "the Materials Project"}, {"formula": "Y2IrAl3", "space_group": "P6_3/mmc", "share_of_atoms": 0.188, "formation_energy_eV_per_atom": -0.832, "structure_is_from": "OQMD"}], "energy_above_that_mixture_meV_per_atom": 29}, "notes_on_the_results": {"notes": ["No lower state came from starting with parallel or opposed spins."]}, "run_times": {"relaxation_and_ground_state": ["The learned potential PET-MAD, first guess at the structure, which DFT may not use (8 atoms): 9 s on 4 vCPUs (AMD EPYC).", "r²SCAN single point, 9 runs (8 atoms): from 9 s (300 k-points, light settings) to 21 s (576 k-points) on 4 vCPUs (AMD EPYC), summing to 2.2 min.", "r²SCAN single point, 4 runs (16 atoms, spin-polarised, light settings): from 15 s to 25 s (both of those: 120 k-points) on 16 vCPUs (AMD EPYC), summing to 74 s.", "r²SCAN relaxation, 2 runs (8 atoms, 5 steps): 6 s (240 k-points) and 14 s (576 k-points) on 16 vCPUs (AMD EPYC).", "r²SCAN single point with band energies (8 atoms, 288 k-points, bands at 244 k-points): 10 s on 16 vCPUs (AMD EPYC).", "r²SCAN single point with density of states (8 atoms, 108 k-points, 864-point k-mesh for the density of states): 25 s on 4 vCPUs (AMD EPYC).", "r²SCAN+SOC single point with density of states (8 atoms, 108 k-points, 864-point k-mesh for the density of states): 20 s on 16 vCPUs (AMD EPYC).", "Together these used 44 vCPU-minutes."]}}